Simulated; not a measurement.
{"formula": "Li8PdO6", "space_group": "R-3", "property": "electric field gradients and quadrupole couplings", "method": {"name": "r²SCAN", "program": "dft", "known_error": "In our tests on 74 crystals, 83 quadrupole couplings of various elements lay typically 10% from the measured ones, and within 25% four times in five, though small ones can be far off."}, "notes": ["The gradients are for atoms at rest. Vzz is the tensor's principal value of largest size. A coupling is the size of eQVzz/h, for the isotope's tabulated quadrupole moment Q (Stone, IAEA, INDC(NDS)-0833, 2021). A site's number counts its element's sites in the structure's order.", "The remaining notes are on the crystal's structure and ground state.", "In our tests on compounds of Rh, Ir, Pd, Pt or Au with oxygen or a halogen, the gap in r²SCAN was typically 30 to 50% narrower than HSE06's, which may itself be too wide."], "structure": {"cell": {"a": 5.381, "c": 14.883}, "sites": [["Li", "6c", 0, 0, 0.342], ["Li", "18f", 0.0161, 0.3158, 0.2162], ["Pd", "3a", 0, 0, 0], ["O", "18f", 0.0123, 0.3159, 0.0799]], "relaxed_in": "r²SCAN", "starting_structure": "a calculated one, made by putting other elements into a structure from the Materials Project or the Crystallography Open Database and relaxing it with the learned potential PET-OMat"}, "values": {"sites": {"Li1": {"Vzz_1e21_V_per_m2": 0.127, "asymmetry": 0.0, "Vzz_axis": "along c", "isotope": "7Li", "quadrupole_coupling_size_MHz": 0.123, "highest_NQR_line_MHz": 0.062}, "Li2": {"Vzz_1e21_V_per_m2": 0.098, "asymmetry": 0.73, "Vzz_axis": "towards a neighbouring O", "isotope": "7Li", "quadrupole_coupling_size_MHz": 0.095, "highest_NQR_line_MHz": 0.052}, "Pd": {"Vzz_1e21_V_per_m2": null}, "O": {"Vzz_1e21_V_per_m2": 12.2, "asymmetry": 0.09, "isotope": "17O", "quadrupole_coupling_size_MHz": 7.54, "highest_NQR_line_MHz": 2.26}}}, "ground_state": {"method": "r²SCAN", "program": "dft", "energy_above_hull_meV_per_atom": 4, "magnetic_order": "none"}, "notes_on_the_results": {"notes": ["In 10²¹ V/m², Vzz comes out as −0.27 (asymmetry 0.00) at Pd. That isn't given as a value, since it's what is left of large parts that cancel, on which our codes have disagreed."]}, "run_times": {"this_property": ["r²SCAN single point with electric field gradients (15 atoms, 7×7×7 k-mesh): 12 s on 4 vCPUs (Intel Xeon)."]}}